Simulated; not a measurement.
{"formula": "CsO2", "space_group": "Immm", "property": "relaxed structure and ground state", "method": {"name": "MS2", "program": "VASP 6.6.1", "in_general": "The crystal is relaxed with density functional theory in VASP, a plane-wave PAW code, using MS2, a meta-GGA functional, with spin. DFT starts from a learned potential's guess (PET-MAD or PET-OMat) where that lies near the starting structure, and from the starting structure too where the guess goes far. A few collinear magnetic orders are tried wherever a moment survives, and the relaxation keeps the starting symmetry unless such an order lowers it. All this is at 0 K, for perfectly ordered crystals, without zero-point energy, spin–orbit coupling, a Hubbard U or long-range dispersion forces. VASP gives the energies, forces and stresses, and our own optimiser moves the atoms and the cell, with the stress corrected for the finite cutoff. In our tests, runs on one structure settled in states up to 0.17 eV per atom apart, and volumes were up to 8% too small."}, "caution": "Some of these results are doubtful; see the notes after them.", "values": {"volume_Å3_per_atom": 23.85, "density_g_per_cm3": 3.83, "formation_energy_eV_per_atom": -0.948, "band_gap_eV": 0.71, "least_direct_gap_eV": 1.11, "magnetic_order": "ferromagnetic", "net_spin_moment_μB_per_formula_unit": 1.0, "largest_atomic_spin_moment_μB": 0.32}, "structure": {"cell": {"a": 4.184, "b": 4.618, "c": 7.407}, "sites": [["Cs", "2a", 0, 0, 0], ["O", "4i", 0, 0, 0.4089]], "relaxed_in": "MS2", "starting_structure": "a calculated one from the Materials Project", "before_relaxation": {"space_group": "I4/mmm", "cell": {"a": 4.366, "c": 7.254}, "sites": [["Cs", "2a", 0, 0, 0], ["O", "4e", 0, 0, 0.4077]]}}, "notes_on_the_results": {"notes": ["Relaxed CsO₂: space group Immm, 3 atoms in the primitive cell, 23.85 Å³ per atom, 3.83 g/cm³", "The crystal began in space group I4/mmm with 3 atoms in the primitive cell, and lost some of that symmetry.", "Neighbours: Cs has 10 O (2 at 3.03 and 8 at 3.19 Å). O has 1 O at 1.35 Å and 5 Cs (1 at 3.03 and 4 at 3.19 Å).", "Formation energy: −0.948 eV per atom, from bcc Cs (space group Im-3m) and O₂ molecules.", "Magnetism: undecided, since the lowest states are too close to rank with confidence. One has opposed spins and no net moment, and the results here are for another, which is ferromagnetic, with a net moment of 1.00 μB per formula unit (μ₀M = 0.163 T). The moments within atomic spheres, whose radii are about 0.4 of each atom's shortest bond and so grow with it, are O 0.32 μB.", "This is the lowest state found from six collinear starts. On the structure to which parallel spins first relaxed, rougher runs with fewer k-points give the states these energies in meV per O, by the share of O–O pairs that are opposed: half at 3.86 Å, half at 4.39 Å and all at 5.95 Å, −75; half at 3.86 Å, all at 4.39 Å and none at 5.95 Å, −62; parallel, 0; half at 3.86 Å, all at 4.39 Å and all at 5.95 Å, +18.6. With each relaxed and with the full k-points, the best other state lies 0.9 meV per O higher. The gap depends on the order: in MS2 and on the same k-points, the other state, with opposed spins and no net moment, has a gap that is 0.18 eV wider. The list leaves out further states, from +45 up. In the list, the states at 0 and +18.6 are metals.", "Parallel spins gain 87 meV per O by a distortion that changes the crystal's symmetry, to which an opposed order led, and the comparison allows for that.", "The list is from before parallel spins gained 87 meV per O, so its differences hold much of that gain, and aren't couplings of the spins.", "Band gap (MS2): 0.71 eV, indirect, from the zone-boundary point k = (0, 0, 1) to a point near k = (0.5, 0.5, 0.5). Both edges belong to the minority spin. The least direct gap within one spin is 1.11 eV, at a point near k = (0.47, 0, 0). Here k is in the reciprocal axes of the conventional cell."]}, "run_times": {"this_calculation": ["VASP, MS2 single point, 14 runs: from 22 s (3 atoms, 200 k-points, light settings) to 3.5 min (12 atoms, 64 k-points, spin-polarised, light settings) on 4 vCPUs, summing to 25 min.", "The learned potential PET-OMat, finite-difference Hessian to precondition DFT's relaxation, 4 runs: from 6 s to 12 s (both of those: 3 atoms) on 4 vCPUs (AMD EPYC), summing to 34 s.", "VASP, MS2 relaxation, 2 runs (spin-polarised, 4 steps): 3.2 min (3 atoms, 7×7×7 k-mesh) and 6.1 min (6 atoms, 72 k-points) on 4 vCPUs (AMD EPYC).", "VASP, MS2 relaxation, 2 runs (spin-polarised): 3.3 min (3 atoms, 12×12×12 k-mesh, 3 steps) and 3.7 min (6 atoms, 64 k-points, 4 steps) on 16 vCPUs (AMD EPYC).", "VASP, MS2 single point with band energies (3 atoms, 256 k-points, bands at 520 k-points, spin-polarised): 5.2 min on 16 vCPUs (AMD EPYC).", "Together these used 5.6 vCPU-hours."]}}